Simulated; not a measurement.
{"formula": "C2HK5N4", "space_group": "P4/ncc", "property": "electric field gradients and quadrupole couplings", "method": {"name": "r²SCAN+rVV10", "program": "dft", "known_error": "In our tests on 74 crystals, 83 quadrupole couplings of various elements lay typically 10% from the measured ones, and within 25% four times in five, though small ones can be far off."}, "notes": ["The gradients are for atoms at rest. Vzz is the tensor's principal value of largest size. A coupling is the size of eQVzz/h, for the isotope's tabulated quadrupole moment Q (Stone, IAEA, INDC(NDS)-0833, 2021). A site's number counts its element's sites in the structure's order.", "Our tests had no ²H, and no ¹⁴N in a molecule. Where water or a CH₃, NH₃ or NH₄ group turns, a measured coupling is an average, and can be far smaller.", "The remaining notes are on the crystal's structure and ground state.", "The gap in r²SCAN+rVV10 is typically 20 to 30% too narrow, by our tests."], "values": {"sites": {"K1": {"Vzz_1e21_V_per_m2": 0.52, "asymmetry": 0.0, "isotope": "39K", "quadrupole_coupling_size_MHz": 0.751, "highest_NQR_line_MHz": 0.376}, "K2": {"Vzz_1e21_V_per_m2": 1.04, "asymmetry": 0.32, "isotope": "39K", "quadrupole_coupling_size_MHz": 1.51, "highest_NQR_line_MHz": 0.769}, "C": {"Vzz_1e21_V_per_m2": -3.85, "asymmetry": 0.01}, "N": {"Vzz_1e21_V_per_m2": 1.02, "asymmetry": 0.32, "Vzz_axis": "towards a neighbouring C", "isotope": "14N", "quadrupole_coupling_size_MHz": 0.503, "highest_NQR_line_MHz": 0.418}, "H": {"Vzz_1e21_V_per_m2": 0.018, "asymmetry": 0.0, "isotope": "2H", "quadrupole_coupling_size_MHz": 0.0012, "highest_NQR_line_MHz": 0.0009}}}, "structure": {"origin_choice": 2, "cell": {"a": 8.982, "c": 10.915}, "sites": [["K", "4c", 0.25, 0.25, 0.1509], ["K", "16g", 0.0442, 0.6453, 0.1019], ["C", "8f", 0.1037, 0.8963, 0.25], ["N", "16g", 0.0551, 0.6532, 0.8478], ["H", "4c", 0.25, 0.25, 0.4023]], "relaxed_in": "r²SCAN+rVV10", "starting_structure": "a measured one from the Crystallography Open Database"}, "ground_state": {"method": "r²SCAN+rVV10", "program": "dft", "energy_above_hull_meV_per_atom": 0, "magnetic_order": "none"}, "notes_on_the_results": {"notes": ["By Löwdin's projections, N's p orbital along the axis of Vzz holds 1.39 electrons, and the two across it 1.45 each on average. These counts move charge from anions to cations, so they compare only between sites with like neighbours, and to about 0.03 electron. In our tests an imbalance of under 0.2 electron followed the gradient poorly."]}, "run_times": {"this_property": ["r²SCAN+rVV10 single point with electric field gradients (48 atoms, 54 k-points): 17 s on 16 vCPUs (AMD EPYC).", "r²SCAN+rVV10 single point (48 atoms, 54 k-points): 27 s on 16 vCPUs (AMD EPYC).", "Together these used 12 vCPU-minutes."]}}